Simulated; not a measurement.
{"material": "amorphous SiO₂/largely crystalline HfO₂ with an oxide layer of 50% In and 50% Nd", "family": "dipole layers between amorphous silica and largely crystalline hafnia", "design": {"dopant": "Nd", "codopant": "In", "share": 50}, "added_cations_1e14_per_cm2": {"In": 3.63, "Nd": 3.63}, "method": "Learned potentials made this structure. NEP89 quenched the two films, and PET-MAD relaxed them, and then, with every mass set to 25 u, melted the middle of the stack at 5000 K, held it at 3200 K for 4.5 ps, cooled it to 1400 K in 9 ps and then to 100 K, and relaxed it. r²SCAN in our DFT code at 500 eV (PAW, Γ point, dipole correction) then relaxed it for up to 12 steps, towards 0.12 eV/Å. Atoms tagged 0 stayed where the potentials put them, and those tagged 2 moved as one body. The undoped stacks' and crystalline oxides' values were calculated beforehand in our DFT code, with the same PAW files. A threshold shift is the vacuum step of a blank, which is the same stack with a layer of HfO₂, less this stack's. The learned potential is poor for open 4f shells, so it melted La in place of Nd, and only the DFT relaxation tells the two apart. There Nd is trivalent, with its 4f electrons held in the core, so their levels are left out of the gap.", "check_against_measurements": "This method missed its check: for six elements, differences between mean shifts were 0.32 V off, where 0.25 was allowed and predicting no change gives 0.44. That supports a large change's direction, and not its size. The other quantities are unchecked. No measured shift was compared for In. No measured shift was compared for Nd.", "limits": "There is no silicon channel, gate metal or fixed charge, and the layer was put at the interface by hand. The potentials have no explicit long-range electrostatics. PET-MAD's energies favour large dipoles more than r²SCAN's do, so it probably exaggerates differences between layers. The slab's free faces can set its gap. The melt's height is fixed by an assumed volume for each oxide, which the added thickness mostly repeats.", "note": "This is one small glass. Its step scatters from glass to glass by 0.6 to 1.2 V, depending on the layer, so only the mean of many is a prediction. A state's shares are as our DFT code divides it among the atoms, and another division would give other shares.", "caution": "Some of these results are doubtful; see the notes after them.", "zero_of_the_shifts": "The blank only adds HfO₂ to HfO₂, which should shift nothing, yet its vacuum step lies 0.26 ± 0.05 V from that of the stack with no layer, for an unknown cause. So the zero of these shifts is unsure by about that much, and those from the blank were mostly more negative than the measured ones.", "threshold_shift_of_all_cells_V": {"mean": -0.443, "standard_error": 0.072, "cells": 127, "mean_from_the_stack_with_no_layer": -0.181}, "r2SCAN": {"vacuum_step_hafnia_less_silica_eV": -1.317, "slab_gap_eV": 2.973, "highest_filled_state_shares": {"O": 0.95, "Si": 0.01, "Hf": 0.03, "In": 0.0, "Nd": 0.01}, "lowest_empty_state_shares": {"O": 0.52, "Si": 0.06, "Hf": 0.01, "In": 0.38, "Nd": 0.02}, "threshold_shift_V": 0.569, "largest_force_left_eV_per_angstrom": 0.094, "dopants": {"In": {"effective_coordination_number": 4.25, "oxygen_bond_angstrom": 2.085, "share_of_its_oxygens_on_Si": 0.53, "share_of_its_oxygens_on_Hf": 0.47}, "Nd": {"effective_coordination_number": 5.31, "oxygen_bond_angstrom": 2.392, "share_of_its_oxygens_on_Si": 0.48, "share_of_its_oxygens_on_Hf": 0.62}}, "Si_O_Si_bridges": 40, "oxygens_on_one_Si": 16, "O_O_bonds": 0}, "structure_from_the_learned_potentials": {"cell_angstrom": [10.5, 10.5, 29.0], "elements": "O Si Si O Si Si O O O O O O O O Si Si O Si O O Si O Si O O O O O O O O O Si Si Si Si O Si O O O O O O O O O Si Si Si O O Si O Si Si Si O O Si O Si O O O O O O O O Si O O O O Hf O Hf Hf O O Hf O O Hf O O O O O O O O O Hf O O O O Hf Hf O Hf Hf Hf O O Hf O Hf O O Hf Hf Hf O Hf O Hf Hf O Hf O O O O O O O O O O O O Hf O O Hf O O Hf Hf O O O In O O O O In Nd In O Nd O O O O O Nd In O Nd", "tags": "00111101010010011110101010000111100000111001111110000100010111100000100121211221211121122222111212121221122221222221121211111112212111122221121211111111111111111111", "positions_angstrom": [[3.792, 8.636, 7.619], [7.759, 6.128, 5.886], [9.155, 1.098, 9.337], [6.156, 5.859, 15.331], [10.49, 8.768, 8.889], [0.968, 8.871, 11.826], [2.529, 9.743, 5.69], [3.994, 5.212, 9.781], [0.84, 8.974, 7.493], [9.706, 7.334, 8.977], [9.82, 1.981, 8.021], [0.315, 0.647, 6.001], [0.959, 8.804, 10.2], [5.934, 2.507, 5.595], [5.158, 8.145, 8.36], [6.09, 9.64, 13.848], [10.032, 2.092, 13.416], [3.13, 1.257, 9.064], [7.453, 0.117, 13.874], [5.305, 6.587, 7.978], [0.313, 1.355, 12.067], [7.894, 6.068, 7.497], [4.471, 5.199, 11.328], [7.062, 10.428, 5.55], [6.306, 3.232, 9.664], [6.581, 5.103, 5.438], [7.075, 1.338, 7.747], [5.059, 8.904, 5.312], [7.426, 7.683, 5.477], [5.266, 8.33, 9.926], [0.411, 7.497, 12.465], [8.432, 6.247, 14.035], [7.237, 4.228, 10.58], [0.003, 4.905, 6.024], [1.467, 10.311, 6.774], [2.9, 5.617, 5.819], [6.392, 8.9, 7.617], [5.436, 4.038, 5.903], [1.783, 2.031, 12.027], [3.97, 6.502, 12.112], [7.56, 1.146, 9.963], [0.161, 3.307, 5.871], [8.515, 2.015, 5.698], [6.115, 5.162, 11.298], [2.489, 8.841, 12.458], [9.989, 1.6, 10.68], [2.654, 2.713, 9.645], [0.341, 1.844, 15.06], [6.208, 1.739, 9.005], [7.073, 1.446, 6.129], [10.377, 5.223, 7.623], [4.625, 1.343, 8.327], [3.629, 8.592, 5.983], [8.458, 5.071, 9.784], [6.535, 8.962, 5.978], [9.963, 1.967, 6.401], [4.356, 5.309, 8.242], [1.14, 4.453, 11.201], [9.2, 5.596, 5.303], [2.276, 3.345, 11.109], [3.183, 0.227, 10.266], [7.252, 6.99, 14.814], [9.465, 10.031, 9.023], [1.372, 5.433, 5.351], [4.016, 4.548, 5.232], [2.956, 5.472, 7.444], [5.168, 4.098, 7.518], [2.117, 0.875, 7.848], [7.469, 2.805, 16.32], [3.246, 7.139, 5.411], [9.157, 5.873, 8.476], [5.289, 9.947, 15.242], [4.205, 7.421, 23.768], [7.68, 6.534, 19.859], [0.708, 10.235, 23.723], [5.806, 10.315, 19.649], [4.25, 9.081, 20.16], [0.707, 3.615, 22.233], [4.208, 8.867, 22.246], [4.781, 2.104, 16.463], [5.959, 5.03, 21.752], [2.452, 5.06, 19.564], [9.49, 6.861, 18.12], [1.155, 5.246, 14.12], [4.206, 3.614, 22.236], [9.142, 9.483, 17.912], [3.982, 6.297, 19.576], [5.959, 10.28, 21.762], [0.706, 4.981, 23.708], [7.705, 10.234, 23.723], [7.709, 4.982, 23.709], [2.457, 5.029, 21.753], [7.667, 4.006, 20.09], [6.027, 2.826, 13.96], [2.481, 10.023, 19.582], [7.704, 2.177, 23.764], [7.59, 7.966, 16.104], [7.704, 7.422, 23.767], [1.007, 0.907, 19.046], [5.956, 6.277, 23.338], [7.727, 7.897, 18.255], [4.205, 2.175, 23.767], [0.707, 8.869, 22.249], [0.493, 2.722, 18.261], [7.712, 3.046, 18.307], [2.458, 2.5, 21.951], [9.457, 7.754, 21.957], [7.707, 8.868, 22.247], [9.456, 10.281, 21.767], [5.809, 5.509, 19.601], [5.956, 7.754, 21.956], [2.456, 10.281, 21.764], [9.456, 6.276, 23.338], [9.455, 1.033, 23.348], [2.456, 6.276, 23.338], [0.648, 9.068, 20.076], [9.441, 5.446, 19.681], [0.707, 2.177, 23.763], [9.615, 10.378, 19.574], [5.956, 1.03, 23.345], [3.785, 4.043, 15.244], [2.128, 4.883, 15.822], [3.7, 3.825, 11.863], [6.356, 1.617, 18.886], [0.675, 3.702, 20.031], [6.465, 8.066, 13.775], [9.119, 1.64, 18.703], [9.456, 2.502, 21.953], [4.211, 10.233, 23.72], [2.97, 6.816, 15.346], [4.208, 4.98, 23.709], [4.258, 3.797, 20.082], [6.005, 6.82, 18.038], [3.936, 0.852, 19.168], [5.818, 3.886, 15.67], [9.457, 5.029, 21.751], [5.955, 2.501, 21.952], [7.705, 3.616, 22.234], [2.457, 7.755, 21.956], [5.844, 4.146, 17.957], [4.409, 2.584, 18.349], [2.456, 1.032, 23.346], [7.716, 9.36, 20.065], [0.707, 7.421, 23.767], [9.746, 0.996, 15.822], [4.092, 9.203, 11.236], [2.459, 8.857, 17.944], [9.467, 4.135, 18.109], [0.702, 3.159, 16.037], [6.208, 9.448, 17.928], [2.386, 6.828, 13.365], [9.904, 5.347, 12.547], [7.723, 2.033, 13.123], [8.102, 3.53, 11.774], [3.914, 1.514, 14.298], [1.743, 1.19, 14.676], [0.812, 6.27, 19.948], [5.146, 10.243, 12.675], [0.278, 10.259, 12.324], [2.503, 3.37, 18.102], [7.679, 0.234, 16.364], [0.886, 7.578, 18.264], [1.923, 5.811, 17.617], [4.482, 7.942, 16.758]]}, "structure_after_r2SCAN": {"cell_angstrom": [10.5, 10.5, 29.0], "elements": "O Si Si O Si Si O O O O O O O O Si Si O Si O O Si O Si O O O O O O O O O Si Si Si Si O Si O O O O O O O O O Si Si Si O O Si O Si Si Si O O Si O Si O O O O O O O O Si O O O O Hf O Hf Hf O O Hf O O Hf O O O O O O O O O Hf O O O O Hf Hf O Hf Hf Hf O O Hf O Hf O O Hf Hf Hf O Hf O Hf Hf O Hf O O O O O O O O O O O O Hf O O Hf O O Hf Hf O O O In O O O O In Nd In O Nd O O O O O Nd In O Nd", "tags": "00111101010010011110101010000111100000111001111110000100010111100000100121211221211121122222111212121221122221222221121211111112212111122221121211111111111111111111", "positions_angstrom": [[3.792, 8.636, 7.619], [7.759, 6.128, 5.886], [9.116, 1.081, 9.295], [6.155, 5.646, 14.833], [10.472, 8.77, 8.86], [0.924, 8.86, 11.74], [2.529, 9.743, 5.69], [3.974, 5.196, 9.759], [0.84, 8.974, 7.493], [9.695, 7.339, 8.965], [9.82, 1.981, 8.021], [0.315, 0.647, 6.001], [0.994, 8.829, 10.119], [5.934, 2.507, 5.595], [5.158, 8.145, 8.36], [5.992, 9.553, 13.57], [9.918, 1.941, 13.316], [3.131, 1.246, 9.055], [7.396, -0.02, 13.688], [5.305, 6.587, 7.978], [0.266, 1.321, 11.981], [7.894, 6.068, 7.497], [4.442, 5.203, 11.297], [7.062, 10.428, 5.55], [6.307, 3.224, 9.645], [6.581, 5.103, 5.438], [7.075, 1.338, 7.747], [5.059, 8.904, 5.312], [7.426, 7.683, 5.477], [5.299, 8.335, 9.913], [0.36, 7.464, 12.287], [8.396, 6.32, 13.658], [7.215, 4.236, 10.563], [0.003, 4.905, 6.024], [1.467, 10.311, 6.774], [2.9, 5.617, 5.819], [6.392, 8.9, 7.617], [5.436, 4.038, 5.903], [1.711, 2.063, 11.954], [3.932, 6.56, 11.983], [7.521, 1.118, 9.974], [0.161, 3.307, 5.871], [8.515, 2.015, 5.698], [6.082, 5.15, 11.281], [2.422, 8.864, 12.425], [9.95, 1.605, 10.612], [2.678, 2.711, 9.601], [0.282, 1.76, 14.829], [6.186, 1.725, 9.002], [7.073, 1.446, 6.129], [10.377, 5.223, 7.623], [4.625, 1.343, 8.327], [3.629, 8.592, 5.983], [8.452, 5.088, 9.785], [6.535, 8.962, 5.978], [9.963, 1.967, 6.401], [4.356, 5.309, 8.242], [1.096, 4.467, 10.992], [9.2, 5.596, 5.303], [2.231, 3.371, 11.021], [3.156, 0.224, 10.261], [7.122, 6.908, 14.402], [9.424, 10.014, 8.988], [1.372, 5.433, 5.351], [4.016, 4.548, 5.232], [2.956, 5.472, 7.444], [5.168, 4.098, 7.518], [2.117, 0.875, 7.848], [7.234, 2.494, 15.862], [3.246, 7.139, 5.411], [9.157, 5.873, 8.476], [5.074, 9.802, 14.896], [3.904, 7.25, 23.283], [7.374, 6.336, 19.394], [0.406, 10.064, 23.238], [5.518, 10.207, 19.182], [3.966, 8.952, 19.654], [0.406, 3.445, 21.748], [3.906, 8.696, 21.761], [4.558, 1.933, 16.01], [5.658, 4.86, 21.267], [2.114, 4.902, 19.105], [9.167, 6.628, 17.648], [1.054, 5.221, 13.84], [3.905, 3.444, 21.75], [8.997, 9.235, 17.502], [3.67, 6.128, 19.15], [5.657, 10.109, 21.277], [0.405, 4.81, 23.223], [7.403, 10.064, 23.238], [7.408, 4.811, 23.223], [2.156, 4.858, 21.267], [7.395, 3.829, 19.627], [5.798, 2.677, 13.512], [2.181, 9.896, 19.11], [7.403, 2.006, 23.279], [7.377, 7.889, 15.703], [7.403, 7.251, 23.282], [0.675, 0.768, 18.668], [5.654, 6.106, 22.853], [7.446, 7.722, 17.839], [3.903, 2.004, 23.281], [0.406, 8.698, 21.764], [0.15, 2.499, 17.691], [7.387, 2.863, 17.862], [2.156, 2.33, 21.466], [9.156, 7.583, 21.472], [7.405, 8.697, 21.762], [9.154, 10.11, 21.282], [5.49, 5.359, 19.125], [5.654, 7.583, 21.47], [2.154, 10.111, 21.279], [9.154, 6.105, 22.853], [9.154, 0.863, 22.862], [2.155, 6.106, 22.853], [0.377, 8.887, 19.62], [9.157, 5.223, 19.194], [0.405, 2.006, 23.278], [9.348, 10.219, 19.159], [5.654, 0.859, 22.86], [3.65, 3.935, 14.867], [2.009, 4.772, 15.518], [3.617, 3.865, 11.825], [5.983, 1.554, 18.568], [0.346, 3.532, 19.527], [6.314, 7.982, 13.375], [8.704, 1.395, 18.282], [9.154, 2.331, 21.468], [3.909, 10.062, 23.235], [2.936, 6.703, 15.131], [3.906, 4.81, 23.224], [3.967, 3.634, 19.594], [5.67, 6.744, 17.597], [3.625, 0.658, 18.55], [5.64, 3.747, 15.214], [9.156, 4.858, 21.266], [5.653, 2.331, 21.467], [7.404, 3.445, 21.749], [2.156, 7.584, 21.471], [5.593, 4.015, 17.452], [4.105, 2.443, 17.857], [2.155, 0.861, 22.861], [7.427, 9.183, 19.602], [0.405, 7.25, 23.282], [9.85, 1.089, 15.949], [4.002, 9.104, 11.148], [2.134, 8.733, 17.48], [9.153, 3.902, 17.605], [0.576, 3.187, 15.595], [6.059, 9.411, 17.466], [2.305, 6.795, 13.192], [9.866, 5.339, 12.311], [7.555, 1.887, 12.85], [8.102, 3.533, 11.733], [3.79, 1.346, 13.932], [1.631, 1.01, 14.474], [0.481, 6.117, 19.513], [5.144, 10.291, 12.398], [0.201, 10.226, 12.21], [2.204, 3.244, 17.612], [7.672, 0.046, 16.049], [0.528, 7.458, 17.824], [1.589, 5.713, 17.234], [4.2, 8.055, 16.46]]}, "notes_on_the_results": {"known_limit": "Where our DFT code holds a lanthanide's 4f shell in the core, it uses pslibrary's PAW files with an added f projector. That projector was set by agreement with VASP, so a repeat in VASP isn't wholly independent. "}, "run_times": ["melt and quench of 2 cells with the learned potential PET-MAD, 64 runs (164 atoms): 2,757 to 4,960 s each on 4 vCPUs (AMD EPYC, Intel Xeon).", "r²SCAN relaxation in our DFT code, 127 runs (164 atoms): 118 to 1,465 s each on 16 vCPUs (AMD EPYC, Intel Xeon).", "HSE06 single point in our DFT code, 4 runs (164 atoms): 840 to 1,235 s each on 16 vCPUs (Intel Xeon)."]}